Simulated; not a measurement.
{"formula": "Ca3Fe2O5Cl2", "space_group": "I4/mmm", "property": "refractive index and optical absorption", "method": {"name": "r²SCAN+U+rVV10 by independent particles, moved to HSE06's gap, without excitons, local fields, phonons or spin–orbit coupling", "program": "dft", "known_error": "We have no test on magnets, and in our tests on 54 other crystals with direct gaps over 1.2 eV, it missed the refractive index measured below the gap by 3% on average."}, "notes": ["In a magnet one shift for all transitions is crude, and those within an ion's own shell, which colour many such crystals, are missing.", "The onsets share the error of HSE06's gap. In our tests on 44 magnetic insulators of 3d metals, HSE06 missed the measured gap, mostly an edge of absorption, by 0.7 eV on average, and was usually too wide.", "The remaining notes are on the crystal's structure and ground state.", "In our tests on oxides, the gap in r²SCAN with a U missed measured ones by 0.5 eV on average, and was about as often too wide as too narrow.", "r²SCAN+U+rVV10 can choose the wrong magnetic order, or give one to a crystal that really has none."], "structure": {"cell": {"a": 3.859, "c": 22.872}, "sites": [["Ca", "2a", 0, 0, 0], ["Ca", "4e", 0, 0, 0.1554], ["Fe", "4e", 0, 0, 0.4179], ["O", "2b", 0, 0, 0.5], ["O", "8g", 0, 0.5, 0.0932], ["Cl", "4e", 0, 0, 0.2948]], "relaxed_in": "r²SCAN+U+rVV10 (U = 2.5 eV on Fe)", "starting_structure": "a calculated one from the Materials Project"}, "values": {"refractive_index_at_long_wavelengths": 2.01, "electronic_permittivity": 4.03, "refractive_index_at_589_nm": 2.07, "refractive_index_at_589_nm_by_polarisation": {"across c": 2.09, "along c": 2.03}, "birefringence_at_long_wavelengths": 0.044, "birefringence_at_589_nm": 0.06, "abbe_number": 22, "onset_of_direct_absorption_at_1_per_μm_eV": 3.86, "onset_above_band_gap_eV": 0.18, "onset_of_direct_absorption_at_10_per_μm_eV": 4.02, "direct_absorption_at_589_nm_per_μm": 0, "efficiency_of_an_ideal_solar_cell_0.5_μm_thick_by_direct_absorption_percent": 0.2}, "measured": ["The measured optical gap is 2.08 eV, from a direct-gap Tauc fit, at an unstated temperature, by optical absorption, taken here to be of the form with space group I4/mmm (May et al., Physical Review Materials, 2025).", "A measured optical gap includes the effect of vibrations, which usually narrow it, by as much as 1 eV in the widest gaps. The exciton's binding lowers it too, and only some calculations include that. It can lie above a calculated one where the gap is indirect or forbidden, or where it is read from a Tauc plot, which depends on the kind of transition that is assumed."], "ground_state": {"method": "r²SCAN+U+rVV10", "program": "dft", "energy_above_hull_meV_per_atom": 16, "magnetic_order": "antiferromagnetic"}, "notes_on_the_results": {"notes": ["Every transition is moved up by 1.04 eV, which makes the least direct gap 3.72 eV, as in HSE06. The band gap in HSE06 is 3.68 eV, and without phonons nothing is absorbed between the two.", "The transition across r²SCAN+U+rVV10's least direct gap is forbidden or nearly so: its Kane energy 2|p|²/m is under 0.01 eV. The first transition at that point whose mean Kane energy is 1 eV or more lies 1.64 eV higher.", "Some polarisation reaches 1 per μm at 3.82 eV, and at 4.74 eV all of them do, a spread of 0.92 eV. By axis, it is first reached at 3.82 eV across c and 4.74 eV along c.", "Up to 11 eV, the mean ε₂, smoothed, has peaks of 1.7 at 4.2 eV, 6.6 at 5.5 eV, 4.5 at 8.3 eV and 5.1 at 9.7 eV."]}, "run_times": {"this_property": ["HSE06 single point with band energies (24 atoms, 20 k-points, bands at 11 k-points, spin-polarised): 1.8 min on 16 vCPUs (AMD EPYC).", "r²SCAN+U+rVV10 single point with independent-particle optics, 2 runs (24 atoms, 128 k-points, spin-polarised): 68 s (1 k-point for the optics, 88 empty bands) and 27 min (123 empty bands) on 16 vCPUs (AMD EPYC).", "Together these used 8.0 vCPU-hours."]}}